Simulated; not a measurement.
{"formula": "RbCdAlF6", "space_group": "Imma", "property": "Bader charges", "method": {"name": "r²SCAN, with Bader's analysis of the density", "program": "our DFT code", "known_error": "In our tests on over 100 crystals, our DFT code's and VASP's mean charges of an element differed by 0.01 e in the median, and by about 0.3 e at most, in perchlorates, where our DFT code's match a calculation with all the electrons."}, "notes": ["Sites are numbered by element in the order of the structure's list, and are given only where an element's atoms differ by 0.05 e or more.", "A Bader charge is not an oxidation state: in a salt it's usually smaller, and in an alloy it also counts how the atoms share the space.", "Our own script averages the atoms' charges, and gives any maximum of the density on a bond between two like atoms of a non-metal or metalloid to those atoms.", "The remaining notes are on the crystal's structure and ground state.", "The gap of a halide in r²SCAN is typically 25 to 35% too narrow, by our tests."], "caution": "The crystal's structure or ground state is in some doubt; see the notes after the results.", "values": {"mean_charges_e": {"Rb": 0.93, "Cd": 1.52, "Al": 2.64, "F": -0.85}, "charges_of_unlike_sites_e": {"F1": -0.9, "F2": -0.77, "F3": -0.86}, "mean_basin_volumes_Å3": {"Rb": 27.3, "Cd": 14.3, "Al": 3.0, "F": 14.7}}, "structure": {"cell": {"a": 7.183, "b": 7.478, "c": 9.969}, "sites": [["Rb", "4e", 0, 0.25, 0.5988], ["Cd", "4a", 0, 0, 0], ["Al", "4c", 0.25, 0.25, 0.25], ["F", "4e", 0, 0.25, 0.237], ["F", "4e", 0, 0.25, 0.89], ["F", "16j", 0.2422, 0.0807, 0.3777]], "relaxed_in": "r²SCAN", "starting_structure": "a calculated one from the Alexandria database"}, "ground_state": {"method": "r²SCAN", "program": "our DFT code", "energy_above_hull_meV_per_atom": 8, "magnetic_order": "none"}, "notes_on_the_results": {"notes": ["The remaining notes are on the crystal's structure and ground state.", "The crystal lies 8 meV per atom above another structure of this formula, one built by analogy with a form of RbCuAlF₆, in space group Pnma."]}, "run_times": {"this_property": ["Our DFT code, r²SCAN single point with Bader charges (18 atoms, 144 k-points): 30 s on 4 vCPUs (Intel Xeon)."]}}